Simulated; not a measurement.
{"formula": "Mn2As2O7", "space_group": "C2/m", "property": "dielectric response", "method": {"name": "r²SCAN+U (U = 1.7 eV on Mn) finite displacements for the vibrations and the Born charges, by forces and Berry phases, and HSE06 perturbation theory for the electronic permittivity, at 0 K, in its magnetic order", "program": "dft", "known_error": "In our tests of this method on magnetic insulators in which HSE06 gave a value, most of them with a U, the electronic permittivity was typically 5% from the measured one (12 crystals, whose mean errors reached 10%), and the static one typically 7% (15, many measured at room temperature, whose mean errors reached 21%)."}, "notes": ["Perturbation theory here doesn't take r²SCAN with spin, so the electronic permittivity is HSE06's, on the same structure.", "The indices and the reflectance, at normal incidence, hold well below the gap and above the vibrations, and the polarisability is by Clausius and Mossotti's relation. A single permittivity is a mean over directions, and the single index and the reflectance follow from the mean electronic permittivity. The principal indices are listed lowest first, and the birefringence is their spread.", "Tensors have x along a and y in the plane of a and b, and a Born tensor is that of the atom at its site's listed position, with a row for each direction of the field. An element's sites are numbered in the structure's order.", "The listed frequencies are harmonic, at Γ and transverse, with each degenerate set given once, and a negative one is imaginary. Stability away from Γ wasn't calculated.", "The remaining notes are on the crystal's structure and ground state.", "In our tests on oxides of divalent Mn or Ni, the gap in r²SCAN with a U was mostly too narrow, by up to 1.8 eV.", "r²SCAN+U can choose the wrong magnetic order, or give one to a crystal that really has none."], "caution": "The crystal's structure or ground state is in some doubt; see the notes after the results.", "values": {"static_permittivity": null, "electronic_permittivity": 3.25, "ionic_permittivity": null, "refractive_index": 1.8, "principal_refractive_indices": [1.793, 1.795, 1.822], "birefringence": 0.029, "reflectance_below_the_gap": 0.082, "electronic_polarisability_Å3_per_formula_unit": 14.3, "static_permittivity_tensor": null, "electronic_permittivity_tensor": [[3.31, 0, 0.02], [0, 3.22, 0], [0.02, 0, 3.23]], "born_charges_e": [{"site": "Mn", "mean": 2.52, "tensor": [[2.52, 0, 0.09], [0, 2.56, 0], [0.12, 0, 2.48]]}, {"site": "As", "mean": 3.93, "tensor": [[4.62, 0, -0.19], [0, 3.49, 0], [-0.22, 0, 3.69]]}, {"site": "O1", "mean": -2.2, "tensor": [[-4.31, 0, 0.92], [0, -1.0, 0], [0.91, 0, -1.28]]}, {"site": "O2", "mean": -1.84, "tensor": [[-1.74, 0, -0.58], [0, -1.51, 0], [-0.47, 0, -2.28]]}, {"site": "O3", "mean": -1.76, "tensor": [[-1.63, -0.02, 0.11], [0.08, -2.02, 0.66], [0.05, 0.64, -1.63]]}], "infrared_active_frequencies_cm-1": [-64, -41, 158, 175, 206, 263, 286, 323, 361, 394, 457, 784, 818, 823, 957], "permittivity_that_each_adds": null, "other_optical_frequencies_cm-1": [128, 136, 157, 176, 248, 292, 307, 321, 346, 360, 413, 472, 845, 854, 858], "highest_polar_longitudinal_frequency_cm-1": 1026}, "structure": {"cell": {"a": 6.78, "b": 8.774, "c": 4.822, "beta": 102.72}, "sites": [["Mn", "4g", 0, 0.3069, 0], ["As", "4i", 0.2308, 0, 0.4055], ["O", "2c", 0, 0, 0.5], ["O", "4i", 0.3949, 0, 0.7213], ["O", "8j", 0.2346, 0.1592, 0.2149]], "relaxed_in": "r²SCAN+U (U = 1.7 eV on Mn)", "starting_structure": "a measured one from the Crystallography Open Database"}, "ground_state": {"method": "r²SCAN+U", "program": "dft", "energy_above_hull_meV_per_atom": 0, "magnetic_order": "antiferromagnetic"}, "notes_on_the_results": {"notes": ["The static permittivity is too unsure to count as a result. A vibration at Γ is imaginary, at 64i cm⁻¹, so in r²SCAN+U the crystal would distort, unless zero-point motion or heat holds it. The ions' response holds only at a minimum. Moving the atoms along the vibration at 64i cm⁻¹ would lower the space group to C2. From the electrons and the real vibrations alone, the static permittivity would be 6.73 along b, and from 7.48 to 13.0 in the plane of a and c, with a mean of 9.07.", "The lowest optical vibration's kinetic energy is 92% O, and the highest one's 97% O.", "By site, the lowest vibration's kinetic energy is 76% O1 and 12% O3.", "The structure's symmetry forbids piezoelectricity.", "For comparison, the crystal was relaxed again and calculated wholly in PBEsol, with a U of 3.9 eV on Mn. Its volume there is 0.2% larger. That gives a mean electronic permittivity of 3.76 and no firm static one, with the lowest vibration at 79i cm⁻¹. That relaxation, and any run in PBEsol with phonons or Berry phases, count in this record's times, but not in its values.", "The remaining notes are on the crystal's structure and ground state.", "In rougher runs, whose k-points may differ, another magnetic order has nearly the lowest one's energy, and a gap in r²SCAN+U that is about 0.3 eV narrower."]}, "run_times": {"this_property": ["r²SCAN+U finite-difference Γ-point phonons with their ground state (22 atoms, 63 k-points, spin-polarised): 16 min on 16 vCPUs (AMD EPYC).", "r²SCAN+U single point with Berry-phase polarisation, 21 runs (22 atoms, 108 k-points, spin-polarised): 99 s to 4.3 min each on 16 vCPUs (AMD EPYC), summing to 66 min.", "HSE06 single point (22 atoms, 18 k-points, spin-polarised): 48 s on 16 vCPUs (AMD EPYC).", "HSE06 DFPT permittivity and Born charges with their ground state (22 atoms, 18 k-points, spin-polarised): 14 min on 32 vCPUs (AMD EPYC).", "PBEsol+U single point (22 atoms, 45 k-points, spin-polarised): 20 s on 4 vCPUs (AMD EPYC).", "PBEsol+U single point (22 atoms, 135 k-points, spin-polarised): 16 s on 16 vCPUs (AMD EPYC).", "PBEsol+U relaxation (22 atoms, 45 k-points, spin-polarised, 6 steps): 11 s on 16 vCPUs (AMD EPYC).", "PBEsol+U single point with band energies, 2 runs (22 atoms, 135 k-points, spin-polarised): 17 s (bands at 5 k-points) and 29 s (bands at 74 k-points) on 16 vCPUs.", "PBEsol+U DFPT Γ-point phonons, permittivity and Born charges with their ground state (22 atoms, 63 k-points, 256-point k-mesh for the field's response in a reduced basis, spin-polarised): 14 min on 32 vCPUs (AMD EPYC).", "Together these used 37 vCPU-hours."]}}